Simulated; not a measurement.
{"formula": "K3LiCd2H8", "space_group": "P-3m1", "property": "relaxed structure and formation energy", "method": {"name": "r²SCAN", "program": "dft", "known_error": "On compounds other than oxides and halides in our tests, it missed measured formation enthalpies by 0.06 eV per atom and volumes by 1.6% on average. Its competing phases and elements may have used any of our builds. Put on one zero, their energies agreed within 0.13 meV per atom in nine of ten, but about one magnetic run in fifty ended in another state."}, "notes": ["A learned potential took the relaxation's first steps, and DFT finished it. No distortion of lower symmetry was looked for, except any that an order of spins or orbitals brings, so the crystal may be unstable against one.", "The hull is built from a list of measured and predicted phases of these elements, in the same method. Most of those were relaxed by a learned potential and then loosely by DFT, which in a few left the potential's cell as it was.", "The formation energy leaves out zero-point energy, which matters with so much hydrogen.", "A label such as K1 counts that element's sites, in the structure's order.", "The formation energy is relative to bcc K, bcc Li, hcp Cd and H₂ molecules.", "Our list of phases has no other structure of this formula, so none was compared.", "The gap in r²SCAN is typically 20 to 30% too narrow, by our tests."], "structure": {"cell": {"a": 5.818, "c": 7.608}, "sites": [["K", "1a", 0, 0, 0], ["K", "2d", "1/3", "2/3", 0.3405], ["Li", "1b", 0, 0, 0.5], ["Cd", "2d", "1/3", "2/3", 0.7725], ["H", "2d", "1/3", "2/3", 0.0043], ["H", "6i", 0.1661, 0.8339, 0.6693]], "relaxed_in": "r²SCAN", "before_relaxation": {"source": "a calculated one from the Alexandria database", "space_group": "P-3m1", "cell": {"a": 5.808, "c": 7.606}, "sites": [["K", "1a", 0, 0, 0], ["K", "2d", "1/3", "2/3", 0.3414], ["Li", "1b", 0, 0, 0.5], ["Cd", "2d", "1/3", "2/3", 0.7739], ["H", "2d", "1/3", "2/3", 0.0074], ["H", "6i", 0.1644, 0.8356, 0.6698]]}}, "values": {"formation_energy_eV_per_atom": -0.225, "energy_above_hull_meV_per_atom": 19, "cohesive_energy_eV_per_atom": 2.01, "band_gap_eV": 4.21, "gap_is_direct": false, "least_direct_gap_eV": 4.48, "density_g_per_cm3": 2.66, "volume_Å3_per_atom": 15.93, "magnetic_order": "none", "dimensions_of_bonding": 3, "is_polar": false, "nearest_neighbours_Å": {"Cd–H": 1.76, "Li–H": 2.11, "K–H": 2.56}, "neighbours": {"K1": "12 H (6 at 3.02 and 6 at 3.36 Å)", "K2": "10 H (1 at 2.56, 6 at 2.91 and 3 at 3.02 Å)", "Li": "6 H at 2.11 Å [LiH₆ octahedron, angles 87 to 93°]", "Cd": "4 H (1 at 1.76 and 3 at 1.86 Å) [CdH₄ tetrahedron, angles 103 to 115°]", "H1": "1 Cd at 1.76 Å and 4 K (1 at 2.56 and 3 at 3.36 Å)", "H2": "1 Cd at 1.86 Å, 1 Li at 2.11 Å and 4 K (2 at 2.91 and 2 at 3.02 Å)"}, "shortest_distances_of_other_pairs_Å": {"K–Cd": 3.29, "K–Li": 3.57, "Li–Cd": 3.95}, "lowest_mixture_of_other_formulas": [{"formula": "K2CdH4", "space_group": "Pnma", "share_of_atoms": 0.74, "formation_energy_eV_per_atom": -0.235, "structure_is_by_analogy": true}, {"formula": "LiH", "space_group": "Fm-3m", "share_of_atoms": 0.143, "formation_energy_eV_per_atom": -0.468, "structure_is_from": "the Materials Project"}, {"formula": "H2", "share_of_atoms": 0.077}, {"formula": "KCd13", "space_group": "Fm-3c", "share_of_atoms": 0.04, "formation_energy_eV_per_atom": -0.087, "structure_is_from": "the Materials Project"}], "energy_above_that_mixture_meV_per_atom": 19}, "notes_on_the_results": {"notes": ["Through its 6 H, Li shares corners with 6 Cd. Through its 4 H, Cd shares corners with 3 Li. That count leaves out K.", "No moments survive from a start with parallel spins.", "The band gap is indirect, from a point near k = (0.15, 0.03, 0.04) to K. The least direct gap lies at A. Here k is in the reciprocal axes of the conventional cell."]}, "run_times": {"relaxation_and_ground_state": ["The learned potential PET-MAD, first guess at the structure, which DFT may not use (14 atoms): 9 s on 4 vCPUs (Intel Xeon).", "r²SCAN single point, 2 runs (14 atoms): 9 s (240 k-points) and 11 s (48 k-points, spin-polarised) on 4 vCPUs (Intel Xeon).", "r²SCAN relaxation (14 atoms, 48 k-points, 5 steps): 14 s on 4 vCPUs (Intel Xeon).", "r²SCAN single point with band energies, 3 runs (14 atoms, 48 k-points): from 8 s (bands at 19 k-points) to 14 s (bands at 40 k-points) on 4 vCPUs (Intel Xeon), summing to 35 s.", "Together these used 5.2 vCPU-minutes."]}}